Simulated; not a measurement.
{"formula": "Y3N2S", "space_group": "P-3m1", "property": "plasma frequency and Fermi velocity", "method": {"name": "r²SCAN", "program": "The DFT code and BoltzTraP2 26.3.1", "known_error": "In our tests on 28 metals, its plasma frequencies missed the measured ones by 13% in the median and were mostly too high, most of all in the magnets Fe and FeSn, at 1.7 and 2.6 times the measured."}, "notes": ["BoltzTraP2 interpolated the bands from 619 irreducible k-points. The sums over the Fermi surface are at 300 K, without spin–orbit coupling. The plasma frequency is Drude's, unscreened. All electrons are taken to have one mean free path λ, which isn't calculated. Correlations that make electrons heavier are left out."], "values": {"plasma_frequency_eV": 3.9, "rms_fermi_velocity_1e5_m_per_s": 7.36, "resistivity_times_mean_free_path_1e-16_ohm_m2": 24.0, "lowest_plasma_frequency_eV": 2.06, "highest_plasma_frequency_eV": 4.54, "resistivity_times_mean_free_path_along_best_axis_1e-16_ohm_m2": 17.8, "resistivity_times_mean_free_path_along_worst_axis_1e-16_ohm_m2": 79.9}, "structure": {"cell": {"a": 3.566, "c": 9.085}, "sites": [["Y", "1a", 0, 0, 0], ["Y", "2d", "1/3", "2/3", 0.2949], ["N", "2d", "1/3", "2/3", 0.8402], ["S", "1b", 0, 0, 0.5]], "relaxed_in": "r²SCAN", "starting_structure": "a calculated one from the Open Quantum Materials Database"}, "ground_state": {"method": "r²SCAN", "program": "dft", "energy_above_hull_meV_per_atom": 0, "magnetic_order": "none"}, "notes_on_the_results": {"notes": ["The plasma frequency is 4.54 eV in the ab plane and 2.06 along c, with a root mean square of 3.90. On their own k-mesh, these sums have 0.18 states per eV and atom at the Fermi level.", "The resistivity times λ is 17.8 × 10⁻¹⁶ Ω m² in the ab plane and 79.9 along c, with a harmonic mean of 24.0."]}, "run_times": {"this_property": ["r²SCAN single point with band energies, 2 runs (6 atoms, 605 k-points): 10 s (bands at 91 k-points) and 13 s (bands at 202 k-points) on 4 vCPUs (AMD EPYC).", "r²SCAN single point with band energies, 3 runs (6 atoms, 605 k-points): from 4 s (bands at 320 k-points) to 8 s (bands at 619 k-points) on 16 vCPUs (AMD EPYC), summing to 18 s.", "BoltzTraP2, band interpolation and Boltzmann transport, 3 runs (6 atoms, 2 bands): from 4 s (91 irreducible k-points) to 6 s (619 irreducible k-points) on 4 vCPUs (AMD EPYC), summing to 14 s.", "Together these used 7.3 vCPU-minutes."]}}